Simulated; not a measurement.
{"formula": "NiCr7O12", "space_group": "R3c", "property": "band gap", "method": {"name": "HSE06, without phonons or spin–orbit coupling", "program": "dft", "known_error": "In our tests on 44 magnetic insulators of 3d metals, HSE06 missed the measured gap, mostly an edge of absorption, by 0.7 eV on average, and was usually too wide."}, "notes": ["Whether the gap is direct is left open, since the calculated cell is nearly 4 copies of a smaller one, whose bands it folds together.", "HSE06 can hold up moments and open a false gap in a compound that is really a metal, as many with one d electron or a mixed valence are.", "The remaining notes are on the crystal's structure and ground state.", "r²SCAN+U can choose the wrong magnetic order, or give one to a crystal that really has none."], "caution": "The crystal's structure or ground state is in some doubt; see the notes after the results.", "structure": {"cell": {"a": 9.932, "c": 13.57}, "sites": [["Ni", "6a", 0, 0, 0.0003], ["Cr", "6a", 0, 0, 0.1974], ["Cr", "18b", 0.0003, 0.5009, 0.0039], ["Cr", "18b", 0.0012, 0.5001, 0.7004], ["O", "18b", 0.0004, 0.3471, 0.6023], ["O", "18b", 0.0142, 0.1856, 0.4342], ["O", "18b", 0.1551, -0.0015, 0.1042], ["O", "18b", 0.1681, 0.4867, 0.4352]], "relaxed_in": "r²SCAN+U (U = 2.4 eV on Ni and 1 eV on Cr)", "starting_structure": "a calculated one from the Open Quantum Materials Database"}, "values": {"band_gap_eV": 0.54, "gap_type": null, "least_direct_gap_eV": null, "sizes_of_the_largest_moments_within_atomic_spheres_μB": {"Cr": 2.44, "Ni": 1.53, "O": 0.23}}, "ground_state": {"method": "r²SCAN+U", "program": "dft", "energy_above_hull_meV_per_atom": 23, "band_gap_eV": 0.0, "magnetic_order": "ferrimagnetic", "kind_of_order_is_decided_in_this_method": false}, "notes_on_the_results": {"notes": ["The structure was relaxed as a metal's, since r²SCAN+U leaves it no gap.", "The remaining notes are on the crystal's structure and ground state.", "The magnetic order is undecided, since the lowest states are too close to rank with confidence.", "In its magnetic order, a distortion shifts atoms by up to 0.03 Å, which is averaged out in the structure that is given.", "The ground state's Fermi level lies about 0.2 eV below a gap of about 2.4 eV, with 2 holes between them for every 40 atoms. A functional without exact exchange, or a high symmetry, can spread out a carrier that the real crystal traps.", "The crystal comes out as a metal with its U, which suits insulators: a U favours moments, and an order of charges or orbitals that would open a gap can be missed."]}, "run_times": {"this_property": ["HSE06 single point with band energies, 3 runs (40 atoms, 48 k-points, bands at 7 k-points, spin-polarised): 3.8 to 6.7 min each on 32 vCPUs (AMD EPYC), summing to 17 min.", "PBEsol+U single point, 6 runs (40 atoms, 8 k-points, spin-polarised): 28 to 38 s each on 4 vCPUs (AMD EPYC), summing to 3.2 min.", "PBEsol+U search for the lowest filling of the orbitals (40 atoms, 8 k-points, spin-polarised, light settings): 2.1 min on 4 vCPUs (AMD EPYC).", "Together these used 9.3 vCPU-hours."]}}